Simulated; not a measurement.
{"material": "amorphous Ta₀.₈Al₀.₂O₂.₃ on GaN", "family": "amorphous insulators on GaN and silicon carbide", "design": {"channel": "GaN", "host": "Ta", "guest": "Al", "share": 0.2, "nitrogen": 0}, "what": "one periodic stack of amorphous Ta₀.₈Al₀.₂O₂.₃ and GaN(0001), with two interfaces", "formula": "Al6Ga120Ta24H18N120O78", "method": "Quenched from the melt with the learned potential PET-MAD, and partly relaxed in r²SCAN with the channel's inner planes held. The barriers use this stack's line-up, HSE06 edges for the channel, and dielectric-dependent PBE0 edges for the vibrating glass. The channel is two mirrored halves, whose backs are capped with hydrogen and face each other across a gap.", "check_against_measurements": {"summary": "Barriers for holes were compared with 18 photoemission values from three groups, mostly of simple oxides on GaN. A change of insulator within one group's values was 0.63 eV off, against 1.03 eV for predicting no change, but among the metal oxides alone it was hardly better than predicting no change. Barriers for electrons failed the same check (1.6 eV off, no better than no change), and oxynitrides, the interface's own dipole and the other properties are unchecked.", "properties": {"barrier for holes": {"bar": "missed, with an error in a change of 0.63 eV, where 0.5 was allowed and predicting no change gives 1.03", "least_change_taken_as_resolved": "0.65 eV"}}, "failed": {"barrier for electrons": "an error in a change of 1.63 eV, against a bar of 0.50 and 1.60 for predicting no change"}}, "known_limit": "Against 12 measured cases on GaN and SiC, ten of this method's conduction edges were within about 0.8 eV, as often high as low. MgO's was about 3 eV too low, and that of an oxide of Al and Ti 1.5 eV too high. So a change in the barrier for electrons between insulators was no better than predicting none.", "caveats": ["By our own rule, a cell is partly crystallised if its cations' strongest Bragg peak is over half a perfect crystal's. Glassy ones have 0.15 to 0.4 of it, and some lie between.", "The hybrid's gaps of these glasses can miss those of real films by about 2 eV either way. Silica's is 9.9 eV against a measured 8.9 (Afanas'ev and Stesmans, 2000), and MgO's barriers on GaN are 2.3 eV for holes and 0.1 for electrons, against a measured 1.2 and 2.8 (Supardan and colleagues, 2019)."], "against_photoemission": "This very pair wasn't compared. In the check's Ta₂O₅ on GaN, the insulator's conduction edge over the channel's valence edge is 0.78 eV above one group's measured value, and the barrier for holes is 0.44 eV above one group's measured value. This design may miss by another amount.", "quench_ps": 13.8, "partly_crystallised": false, "strongest_bragg_peak_of_the_cations": 0.24, "barriers_ev": {"electrons": 1.35, "holes": 1.158}, "r2scan_gap_at_one_k_point_ev": 2.408, "largest_force_left_ev_angstrom": 0.06, "structure_from_learned_potential": {"lattice_angstrom": [[9.567, 5.524, 0.0], [-9.567, 5.524, 0.0], [0.0, 0.0, 46.154]], "sites_fractional": [["Ga", 0.0034, 0.5036, 0.6084], ["Ga", 0.172, 0.8366, 0.6071], ["Ga", 0.0045, 0.0034, 0.6073], ["Ga", 0.1731, 0.3402, 0.6071], ["Ga", 0.3377, 0.6712, 0.6084], ["Ga", 0.3383, 0.1694, 0.6078], ["Ga", 0.5065, 0.5066, 0.6067], ["Ga", 0.6681, 0.8353, 0.6081], ["Ga", 0.5019, 0.0004, 0.6067], ["Ga", 0.6681, 0.3377, 0.6083], ["Ga", 0.8401, 0.6751, 0.6087], ["Ga", 0.84, 0.1681, 0.6077], ["N", 0.169, 0.6677, 0.5944], ["N", 0.3369, 0.0028, 0.5932], ["N", 0.1712, 0.171, 0.5946], ["N", 0.3393, 0.5059, 0.594], ["N", 0.5033, 0.8362, 0.593], ["N", 0.5025, 0.3367, 0.5936], ["N", 0.6751, 0.6737, 0.5936], ["N", 0.8365, 0.0006, 0.594], ["N", 0.6717, 0.1708, 0.5956], ["N", 0.8372, 0.5055, 0.5951], ["N", 0.0042, 0.8364, 0.5936], ["N", 0.0035, 0.3382, 0.5939], ["Ga", 0.1671, 0.6666, 0.5519], ["Ga", 0.3336, 0.0002, 0.5513], ["Ga", 0.1675, 0.1671, 0.5519], ["Ga", 0.3344, 0.5012, 0.5517], ["Ga", 0.5003, 0.8334, 0.5514], ["Ga", 0.5002, 0.3336, 0.5516], ["Ga", 0.6684, 0.6681, 0.5516], ["Ga", 0.8334, 0.9995, 0.5518], ["Ga", 0.6675, 0.1674, 0.5522], ["Ga", 0.8341, 0.5011, 0.5522], ["Ga", 0.0001, 0.8332, 0.5516], ["Ga", 0.0004, 0.3343, 0.5517], ["N", 0.0, 0.5, 0.5378], ["N", 0.1667, 0.8333, 0.5378], ["N", 0.0, 0.0, 0.5378], ["N", 0.1667, 0.3333, 0.5378], ["N", 0.3333, 0.6667, 0.5378], ["N", 0.3333, 0.1667, 0.5378], ["N", 0.5, 0.5, 0.5378], ["N", 0.6667, 0.8333, 0.5378], ["N", 0.5, 0.0, 0.5378], ["N", 0.6667, 0.3333, 0.5378], ["N", 0.8333, 0.6667, 0.5378], ["N", 0.8333, 0.1667, 0.5378], ["Ga", 0.0, 0.5, 0.4954], ["Ga", 0.1667, 0.8333, 0.4954], ["Ga", 0.0, 0.0, 0.4954], ["Ga", 0.1667, 0.3333, 0.4954], ["Ga", 0.3333, 0.6667, 0.4954], ["Ga", 0.3333, 0.1667, 0.4954], ["Ga", 0.5, 0.5, 0.4954], ["Ga", 0.6667, 0.8333, 0.4954], ["Ga", 0.5, 0.0, 0.4954], ["Ga", 0.6667, 0.3333, 0.4954], ["Ga", 0.8333, 0.6667, 0.4954], ["Ga", 0.8333, 0.1667, 0.4954], ["N", 0.1667, 0.6667, 0.4815], ["N", 0.3333, 1.0, 0.4815], ["N", 0.1667, 0.1667, 0.4815], ["N", 0.3333, 0.5, 0.4815], ["N", 0.5, 0.8333, 0.4815], ["N", 0.5, 0.3333, 0.4815], ["N", 0.6667, 0.6667, 0.4815], ["N", 0.8333, 1.0, 0.4815], ["N", 0.6667, 0.1667, 0.4815], ["N", 0.8333, 0.5, 0.4815], ["N", 0.0, 0.8333, 0.4815], ["N", 1.0, 0.3333, 0.4815], ["Ga", 0.1667, 0.6667, 0.4391], ["Ga", 0.3333, 1.0, 0.4391], ["Ga", 0.1667, 0.1667, 0.4391], ["Ga", 0.3333, 0.5, 0.4391], ["Ga", 0.5, 0.8333, 0.4391], ["Ga", 0.5, 0.3333, 0.4391], ["Ga", 0.6667, 0.6667, 0.4391], ["Ga", 0.8333, 1.0, 0.4391], ["Ga", 0.6667, 0.1667, 0.4391], ["Ga", 0.8333, 0.5, 0.4391], ["Ga", 0.0, 0.8333, 0.4391], ["Ga", 1.0, 0.3333, 0.4391], ["N", 0.0, 0.5, 0.4252], ["N", 0.1667, 0.8333, 0.4252], ["N", 0.0, 0.0, 0.4252], ["N", 0.1667, 0.3333, 0.4252], ["N", 0.3333, 0.6667, 0.4252], ["N", 0.3333, 0.1667, 0.4252], ["N", 0.5, 0.5, 0.4252], ["N", 0.6667, 0.8333, 0.4252], ["N", 0.5, 0.0, 0.4252], ["N", 0.6667, 0.3333, 0.4252], ["N", 0.8333, 0.6667, 0.4252], ["N", 0.8333, 0.1667, 0.4252], ["Ga", 0.0, 0.5, 0.3828], ["Ga", 0.1667, 0.8333, 0.3828], ["Ga", 0.0, 0.0, 0.3828], ["Ga", 0.1667, 0.3333, 0.3828], ["Ga", 0.3333, 0.6667, 0.3828], ["Ga", 0.3333, 0.1667, 0.3828], ["Ga", 0.5, 0.5, 0.3828], ["Ga", 0.6667, 0.8333, 0.3828], ["Ga", 0.5, 0.0, 0.3828], ["Ga", 0.6667, 0.3333, 0.3828], ["Ga", 0.8333, 0.6667, 0.3828], ["Ga", 0.8333, 0.1667, 0.3828], ["N", 0.1667, 0.6667, 0.369], ["N", 0.3333, 1.0, 0.369], ["N", 0.1667, 0.1667, 0.369], ["N", 0.3333, 0.5, 0.369], ["N", 0.5, 0.8333, 0.369], ["N", 0.5, 0.3333, 0.369], ["N", 0.6667, 0.6667, 0.369], ["N", 0.8333, 1.0, 0.369], ["N", 0.6667, 0.1667, 0.369], ["N", 0.8333, 0.5, 0.369], ["N", 0.0, 0.8333, 0.369], ["N", 1.0, 0.3333, 0.369], ["H", 0.3333, 1.0, 0.3469], ["H", 0.1667, 0.1667, 0.3469], ["H", 0.3333, 0.5, 0.3469], ["H", 0.5, 0.8333, 0.3469], ["H", 0.6667, 0.6667, 0.3469], ["H", 0.6667, 0.1667, 0.3469], ["H", 0.8333, 0.5, 0.3469], ["H", 0.0, 0.8333, 0.3469], ["H", 1.0, 0.3333, 0.3469], ["Ga", 0.9993, 0.4965, 0.0006], ["Ga", 0.1638, 0.8268, 0.0008], ["Ga", 0.0012, 0.9984, 0.0004], ["Ga", 0.1593, 0.3274, 0.9995], ["Ga", 0.3316, 0.6653, 0.0011], ["Ga", 0.3331, 0.1655, 0.9995], ["Ga", 0.4965, 0.4979, 0.0022], ["Ga", 0.6625, 0.8313, 0.0003], ["Ga", 0.4988, 0.9981, 0.9997], ["Ga", 0.663, 0.3323, 1.0], ["Ga", 0.8306, 0.6653, 0.0006], ["Ga", 0.8301, 0.1669, 0.0008], ["N", 0.1645, 0.6631, 0.0149], ["N", 0.3304, 0.9957, 0.0131], ["N", 0.1666, 0.1652, 0.0138], ["N", 0.3269, 0.4957, 0.0135], ["N", 0.497, 0.8323, 0.0149], ["N", 0.4984, 0.3315, 0.0149], ["N", 0.665, 0.6663, 0.0142], ["N", 0.8326, 0.9992, 0.0128], ["N", 0.6625, 0.1656, 0.0142], ["N", 0.8315, 0.4981, 0.0132], ["N", 0.9988, 0.8305, 0.0147], ["N", 0.9963, 0.3302, 0.0151], ["Ga", 0.1664, 0.6663, 0.0566], ["Ga", 0.3332, 0.9995, 0.0557], ["Ga", 0.1671, 0.1667, 0.0559], ["Ga", 0.3318, 0.4992, 0.0561], ["Ga", 0.4996, 0.8336, 0.0565], ["Ga", 0.5, 0.3326, 0.0565], ["Ga", 0.6669, 0.667, 0.0564], ["Ga", 0.8335, 0.0001, 0.0558], ["Ga", 0.666, 0.1666, 0.0562], ["Ga", 0.8332, 0.4996, 0.0559], ["Ga", 0.0002, 0.833, 0.0564], ["Ga", 0.9998, 0.3331, 0.0566], ["N", 0.0, 0.5, 0.0701], ["N", 0.1667, 0.8333, 0.0701], ["N", 0.0, 0.0, 0.0701], ["N", 0.1667, 0.3333, 0.0701], ["N", 0.3333, 0.6667, 0.0701], ["N", 0.3333, 0.1667, 0.0701], ["N", 0.5, 0.5, 0.0701], ["N", 0.6667, 0.8333, 0.0701], ["N", 0.5, 0.0, 0.0701], ["N", 0.6667, 0.3333, 0.0701], ["N", 0.8333, 0.6667, 0.0701], ["N", 0.8333, 0.1667, 0.0701], ["Ga", 0.0, 0.5, 0.1125], ["Ga", 0.1667, 0.8333, 0.1125], ["Ga", 0.0, 0.0, 0.1125], ["Ga", 0.1667, 0.3333, 0.1125], ["Ga", 0.3333, 0.6667, 0.1125], ["Ga", 0.3333, 0.1667, 0.1125], ["Ga", 0.5, 0.5, 0.1125], ["Ga", 0.6667, 0.8333, 0.1125], ["Ga", 0.5, 0.0, 0.1125], ["Ga", 0.6667, 0.3333, 0.1125], ["Ga", 0.8333, 0.6667, 0.1125], ["Ga", 0.8333, 0.1667, 0.1125], ["N", 0.1667, 0.6667, 0.1264], ["N", 0.3333, 1.0, 0.1264], ["N", 0.1667, 0.1667, 0.1264], ["N", 0.3333, 0.5, 0.1264], ["N", 0.5, 0.8333, 0.1264], ["N", 0.5, 0.3333, 0.1264], ["N", 0.6667, 0.6667, 0.1264], ["N", 0.8333, 1.0, 0.1264], ["N", 0.6667, 0.1667, 0.1264], ["N", 0.8333, 0.5, 0.1264], ["N", 0.0, 0.8333, 0.1264], ["N", 1.0, 0.3333, 0.1264], ["Ga", 0.1667, 0.6667, 0.1688], ["Ga", 0.3333, 1.0, 0.1688], ["Ga", 0.1667, 0.1667, 0.1688], ["Ga", 0.3333, 0.5, 0.1688], ["Ga", 0.5, 0.8333, 0.1688], ["Ga", 0.5, 0.3333, 0.1688], ["Ga", 0.6667, 0.6667, 0.1688], ["Ga", 0.8333, 1.0, 0.1688], ["Ga", 0.6667, 0.1667, 0.1688], ["Ga", 0.8333, 0.5, 0.1688], ["Ga", 0.0, 0.8333, 0.1688], ["Ga", 1.0, 0.3333, 0.1688], ["N", 0.0, 0.5, 0.1827], ["N", 0.1667, 0.8333, 0.1827], ["N", 0.0, 0.0, 0.1827], ["N", 0.1667, 0.3333, 0.1827], ["N", 0.3333, 0.6667, 0.1827], ["N", 0.3333, 0.1667, 0.1827], ["N", 0.5, 0.5, 0.1827], ["N", 0.6667, 0.8333, 0.1827], ["N", 0.5, 0.0, 0.1827], ["N", 0.6667, 0.3333, 0.1827], ["N", 0.8333, 0.6667, 0.1827], ["N", 0.8333, 0.1667, 0.1827], ["Ga", 0.0, 0.5, 0.2251], ["Ga", 0.1667, 0.8333, 0.2251], ["Ga", 0.0, 0.0, 0.2251], ["Ga", 0.1667, 0.3333, 0.2251], ["Ga", 0.3333, 0.6667, 0.2251], ["Ga", 0.3333, 0.1667, 0.2251], ["Ga", 0.5, 0.5, 0.2251], ["Ga", 0.6667, 0.8333, 0.2251], ["Ga", 0.5, 0.0, 0.2251], ["Ga", 0.6667, 0.3333, 0.2251], ["Ga", 0.8333, 0.6667, 0.2251], ["Ga", 0.8333, 0.1667, 0.2251], ["N", 0.1667, 0.6667, 0.239], ["N", 0.3333, 1.0, 0.239], ["N", 0.1667, 0.1667, 0.239], ["N", 0.3333, 0.5, 0.239], ["N", 0.5, 0.8333, 0.239], ["N", 0.5, 0.3333, 0.239], ["N", 0.6667, 0.6667, 0.239], ["N", 0.8333, 1.0, 0.239], ["N", 0.6667, 0.1667, 0.239], ["N", 0.8333, 0.5, 0.239], ["N", 0.0, 0.8333, 0.239], ["N", 1.0, 0.3333, 0.239], ["H", 0.3333, 1.0, 0.2611], ["H", 0.1667, 0.1667, 0.2611], ["H", 0.3333, 0.5, 0.2611], ["H", 0.5, 0.8333, 0.2611], ["H", 0.6667, 0.6667, 0.2611], ["H", 0.6667, 0.1667, 0.2611], ["H", 0.8333, 0.5, 0.2611], ["H", 0.0, 0.8333, 0.2611], ["H", 1.0, 0.3333, 0.2611], ["Ta", 0.7851, 0.7449, 0.7867], ["O", 0.5529, 0.535, 0.6449], ["O", 0.7522, 0.3294, 0.8002], ["O", 0.27, 0.7122, 0.7437], ["O", 0.4517, 0.1151, 0.7937], ["Ta", 0.3994, 0.0541, 0.6741], ["O", 0.8171, 0.3024, 0.9141], ["O", 0.0296, 0.4951, 0.9615], ["O", 0.4804, 0.5854, 0.8545], ["Ta", 0.6193, 0.2425, 0.7689], ["O", 0.6507, 0.3302, 0.959], ["O", 0.1462, 0.178, 0.7504], ["O", 0.846, 0.0962, 0.7338], ["O", 0.8888, 0.3076, 0.6946], ["Ta", 0.7089, 0.1468, 0.7167], ["O", 0.9276, 0.8271, 0.9028], ["O", 0.6723, 0.3659, 0.648], ["O", 0.9052, 0.5074, 0.8517], ["O", 0.8727, 0.9047, 0.8171], ["O", 0.3594, 0.4084, 0.8023], ["O", 0.9038, 0.9064, 0.7621], ["O", 0.3689, 0.1601, 0.6468], ["O", 0.6427, 0.8347, 0.6474], ["Ta", 0.3002, 0.571, 0.7256], ["O", 0.7628, 0.6435, 0.8633], ["O", 0.3206, 0.7866, 0.9148], ["O", 0.8187, 0.1979, 0.9615], ["O", 0.8547, 0.6429, 0.8066], ["Ta", 0.2628, 0.9936, 0.7883], ["Ta", 0.0352, 0.8622, 0.6708], ["Ta", 0.9756, 0.0366, 0.7316], ["Ta", 0.9973, 0.8216, 0.9407], ["O", 0.522, 0.0059, 0.9593], ["Ta", 0.6574, 0.1761, 0.9338], ["O", 0.3603, 0.6587, 0.8031], ["Ta", 0.5256, 0.389, 0.9351], ["O", 0.644, 0.0103, 0.9115], ["O", 0.2177, 0.9812, 0.6941], ["Al", 0.2355, 0.844, 0.7195], ["O", 0.0896, 0.5244, 0.8175], ["Al", 0.0826, 0.9444, 0.8821], ["O", 0.8221, 0.5169, 0.6958], ["Al", 0.4519, 0.5811, 0.8171], ["O", 0.185, 0.9793, 0.913], ["O", 0.7625, 0.3182, 0.7411], ["Al", 0.3251, 0.1304, 0.9249], ["O", 0.0027, 0.5014, 0.6496], ["Ta", 0.2017, 0.648, 0.7875], ["O", 0.5315, 0.3385, 0.7576], ["Ta", 0.9872, 0.2999, 0.9337], ["Ta", 0.9255, 0.6503, 0.8755], ["O", 0.0576, 0.1618, 0.6961], ["O", 0.6183, 0.6934, 0.804], ["O", 0.0186, 0.9847, 0.6471], ["O", 0.0715, 0.8079, 0.8599], ["Ta", 0.9089, 0.5043, 0.8082], ["Ta", 0.987, 0.0804, 0.8305], ["O", 0.2244, 0.8193, 0.8034], ["Ta", 0.6177, 0.6673, 0.882], ["O", 0.6333, 0.5341, 0.9098], ["O", 0.5546, 0.1702, 0.6962], ["Al", 0.7942, 0.0362, 0.8876], ["Ta", 0.6767, 0.5123, 0.6684], ["O", 0.8856, 0.1645, 0.6461], ["O", 0.8558, 0.689, 0.652], ["O", 0.5689, 0.4731, 0.7014], ["O", 0.0166, 0.9731, 0.9612], ["O", 0.51, 0.6964, 0.9119], ["O", 0.3311, 0.6884, 0.9611], ["O", 0.2265, 0.9389, 0.7499], ["O", 0.3546, 0.6984, 0.6474], ["O", 0.8642, 0.1099, 0.853], ["O", 0.36, 0.2997, 0.9143], ["O", 0.7203, 0.8592, 0.8784], ["O", 0.1675, 0.8446, 0.6467], ["O", 0.5824, 0.0716, 0.749], ["O", 0.0056, 0.5818, 0.7733], ["O", 0.0549, 0.2406, 0.8041], ["O", 0.6973, 0.6303, 0.7546], ["O", 0.1771, 0.3544, 0.6468], ["O", 0.8455, 0.6846, 0.9607], ["Ta", 0.4991, 0.8283, 0.9349], ["O", 0.494, 0.4873, 0.963], ["O", 0.0868, 0.7079, 0.7011], ["Ta", 0.5021, 0.8259, 0.6712], ["O", 0.0085, 0.651, 0.9136], ["O", 0.6517, 0.9898, 0.6932], ["O", 0.3609, 0.1781, 0.961], ["O", 0.5072, 0.1846, 0.9156], ["Al", 0.554, 0.4859, 0.7385], ["Ta", 0.026, 0.2715, 0.6718], ["O", 0.1637, 0.0712, 0.8038], ["O", 0.4894, 0.9849, 0.6472], ["O", 0.1736, 0.4647, 0.7638], ["Ta", 0.2044, 0.3229, 0.7784], ["O", 0.0919, 0.0764, 0.8616], ["O", 0.1254, 0.4732, 0.9139], ["O", 0.1046, 0.289, 0.9613], ["O", 0.3844, 0.4736, 0.7424], ["O", 0.376, 0.8813, 0.6955], ["O", 0.9373, 0.1425, 0.9111], ["Ta", 0.1626, 0.6388, 0.9333], ["O", 0.1482, 0.4739, 0.7001], ["Ta", 0.9825, 0.5171, 0.6887], ["O", 0.9496, 0.8914, 0.7049], ["O", 0.4523, 0.686, 0.7027], ["O", 0.6246, 0.8263, 0.9618], ["O", 0.139, 0.7897, 0.9602]]}, "structure_after_r2scan": {"lattice_angstrom": [[9.567, 5.524, 0.0], [-9.567, 5.524, 0.0], [0.0, 0.0, 46.154]], "sites_fractional": [["Ga", 0.0016, 0.5, 0.6086], ["Ga", 0.1711, 0.8346, 0.6071], ["Ga", 0.0023, 0.9992, 0.607], ["Ga", 0.1713, 0.3366, 0.6069], ["Ga", 0.3355, 0.6675, 0.6081], ["Ga", 0.3367, 0.1662, 0.6074], ["Ga", 0.5046, 0.5037, 0.6068], ["Ga", 0.6657, 0.8316, 0.6084], ["Ga", 0.4999, 0.9959, 0.6068], ["Ga", 0.666, 0.3339, 0.6079], ["Ga", 0.8375, 0.6703, 0.6085], ["Ga", 0.8379, 0.1655, 0.6072], ["N", 0.167, 0.665, 0.5944], ["N", 0.3362, 0.0001, 0.5929], ["N", 0.1693, 0.1672, 0.5944], ["N", 0.3375, 0.5024, 0.5938], ["N", 0.5014, 0.8323, 0.5929], ["N", 0.501, 0.3341, 0.5935], ["N", 0.6733, 0.6704, 0.5936], ["N", 0.8343, 0.9971, 0.594], ["N", 0.6693, 0.1671, 0.5953], ["N", 0.8356, 0.5016, 0.595], ["N", 0.0025, 0.8324, 0.5935], ["N", 0.0026, 0.3357, 0.5938], ["Ga", 0.1668, 0.6663, 0.552], ["Ga", 0.3336, 0.9999, 0.5513], ["Ga", 0.1672, 0.1667, 0.5518], ["Ga", 0.3342, 0.5008, 0.5517], ["Ga", 0.5002, 0.8329, 0.5514], ["Ga", 0.5, 0.3334, 0.5516], ["Ga", 0.6682, 0.6679, 0.5517], ["Ga", 0.8329, 0.9988, 0.5518], ["Ga", 0.6669, 0.1668, 0.5521], ["Ga", 0.834, 0.5008, 0.5522], ["Ga", 0.9999, 0.8327, 0.5515], ["Ga", 0.0004, 0.3342, 0.5517], ["N", 0.0, 0.5, 0.5378], ["N", 0.1667, 0.8333, 0.5378], ["N", 0.0, 0.0, 0.5378], ["N", 0.1667, 0.3333, 0.5378], ["N", 0.3333, 0.6667, 0.5378], ["N", 0.3333, 0.1667, 0.5378], ["N", 0.5, 0.5, 0.5378], ["N", 0.6667, 0.8333, 0.5378], ["N", 0.5, 0.0, 0.5378], ["N", 0.6667, 0.3333, 0.5378], ["N", 0.8333, 0.6667, 0.5378], ["N", 0.8333, 0.1667, 0.5378], ["Ga", 0.0, 0.5, 0.4954], ["Ga", 0.1667, 0.8333, 0.4954], ["Ga", 0.0, 0.0, 0.4954], ["Ga", 0.1667, 0.3333, 0.4954], ["Ga", 0.3333, 0.6667, 0.4954], ["Ga", 0.3333, 0.1667, 0.4954], ["Ga", 0.5, 0.5, 0.4954], ["Ga", 0.6667, 0.8333, 0.4954], ["Ga", 0.5, 0.0, 0.4954], ["Ga", 0.6667, 0.3333, 0.4954], ["Ga", 0.8333, 0.6667, 0.4954], ["Ga", 0.8333, 0.1667, 0.4954], ["N", 0.1667, 0.6667, 0.4815], ["N", 0.3333, 1.0, 0.4815], ["N", 0.1667, 0.1667, 0.4815], ["N", 0.3333, 0.5, 0.4815], ["N", 0.5, 0.8333, 0.4815], ["N", 0.5, 0.3333, 0.4815], ["N", 0.6667, 0.6667, 0.4815], ["N", 0.8333, 1.0, 0.4815], ["N", 0.6667, 0.1667, 0.4815], ["N", 0.8333, 0.5, 0.4815], ["N", 0.0, 0.8333, 0.4815], ["N", 1.0, 0.3333, 0.4815], ["Ga", 0.1667, 0.6667, 0.4391], ["Ga", 0.3333, 1.0, 0.4391], ["Ga", 0.1667, 0.1667, 0.4391], ["Ga", 0.3333, 0.5, 0.4391], ["Ga", 0.5, 0.8333, 0.4391], ["Ga", 0.5, 0.3333, 0.4391], ["Ga", 0.6667, 0.6667, 0.4391], ["Ga", 0.8333, 1.0, 0.4391], ["Ga", 0.6667, 0.1667, 0.4391], ["Ga", 0.8333, 0.5, 0.4391], ["Ga", 0.0, 0.8333, 0.4391], ["Ga", 1.0, 0.3333, 0.4391], ["N", 0.0, 0.5, 0.4252], ["N", 0.1667, 0.8333, 0.4252], ["N", 0.0, 0.0, 0.4252], ["N", 0.1667, 0.3333, 0.4252], ["N", 0.3333, 0.6667, 0.4252], ["N", 0.3333, 0.1667, 0.4252], ["N", 0.5, 0.5, 0.4252], ["N", 0.6667, 0.8333, 0.4252], ["N", 0.5, 0.0, 0.4252], ["N", 0.6667, 0.3333, 0.4252], ["N", 0.8333, 0.6667, 0.4252], ["N", 0.8333, 0.1667, 0.4252], ["Ga", 0.0, 0.5, 0.3828], ["Ga", 0.1667, 0.8333, 0.3828], ["Ga", 0.0, 0.0, 0.3828], ["Ga", 0.1667, 0.3333, 0.3828], ["Ga", 0.3333, 0.6667, 0.3828], ["Ga", 0.3333, 0.1667, 0.3828], ["Ga", 0.5, 0.5, 0.3828], ["Ga", 0.6667, 0.8333, 0.3828], ["Ga", 0.5, 0.0, 0.3828], ["Ga", 0.6667, 0.3333, 0.3828], ["Ga", 0.8333, 0.6667, 0.3828], ["Ga", 0.8333, 0.1667, 0.3828], ["N", 0.1667, 0.6667, 0.369], ["N", 0.3333, 1.0, 0.369], ["N", 0.1667, 0.1667, 0.369], ["N", 0.3333, 0.5, 0.369], ["N", 0.5, 0.8333, 0.369], ["N", 0.5, 0.3333, 0.369], ["N", 0.6667, 0.6667, 0.369], ["N", 0.8333, 1.0, 0.369], ["N", 0.6667, 0.1667, 0.369], ["N", 0.8333, 0.5, 0.369], ["N", 0.0, 0.8333, 0.369], ["N", 1.0, 0.3333, 0.369], ["H", 0.3333, 1.0, 0.3469], ["H", 0.1667, 0.1667, 0.3469], ["H", 0.3333, 0.5, 0.3469], ["H", 0.5, 0.8333, 0.3469], ["H", 0.6667, 0.6667, 0.3469], ["H", 0.6667, 0.1667, 0.3469], ["H", 0.8333, 0.5, 0.3469], ["H", 0.0, 0.8333, 0.3469], ["H", 1.0, 0.3333, 0.3469], ["Ga", 0.9993, 0.498, 0.0003], ["Ga", 0.1635, 0.8287, 0.0006], ["Ga", 0.0008, 0.0001, 0.0004], ["Ga", 0.159, 0.3284, 0.9993], ["Ga", 0.3313, 0.667, 0.001], ["Ga", 0.3327, 0.1669, 0.9994], ["Ga", 0.4965, 0.4993, 0.002], ["Ga", 0.6621, 0.8328, 0.0002], ["Ga", 0.4985, 0.9998, 0.9999], ["Ga", 0.6627, 0.3344, 0.0002], ["Ga", 0.8307, 0.6671, 0.0005], ["Ga", 0.8299, 0.1688, 0.0007], ["N", 0.1644, 0.6647, 0.0146], ["N", 0.3302, 0.9975, 0.013], ["N", 0.1662, 0.1666, 0.0137], ["N", 0.3268, 0.4971, 0.0133], ["N", 0.4967, 0.8337, 0.0148], ["N", 0.498, 0.333, 0.0148], ["N", 0.6649, 0.6678, 0.0141], ["N", 0.8323, 0.0008, 0.0127], ["N", 0.6625, 0.1676, 0.0142], ["N", 0.8319, 0.4999, 0.0131], ["N", 0.9989, 0.8322, 0.0146], ["N", 0.9965, 0.3319, 0.0149], ["Ga", 0.1664, 0.6665, 0.0565], ["Ga", 0.3331, 0.9997, 0.0557], ["Ga", 0.167, 0.167, 0.0559], ["Ga", 0.3317, 0.4993, 0.056], ["Ga", 0.4995, 0.8337, 0.0565], ["Ga", 0.4998, 0.3328, 0.0565], ["Ga", 0.6669, 0.6672, 0.0563], ["Ga", 0.8334, 0.0003, 0.0558], ["Ga", 0.666, 0.1668, 0.0563], ["Ga", 0.8333, 0.4999, 0.0559], ["Ga", 0.0001, 0.8332, 0.0564], ["Ga", 0.9999, 0.3333, 0.0565], ["N", 0.0, 0.5, 0.0701], ["N", 0.1667, 0.8333, 0.0701], ["N", 0.0, 0.0, 0.0701], ["N", 0.1667, 0.3333, 0.0701], ["N", 0.3333, 0.6667, 0.0701], ["N", 0.3333, 0.1667, 0.0701], ["N", 0.5, 0.5, 0.0701], ["N", 0.6667, 0.8333, 0.0701], ["N", 0.5, 0.0, 0.0701], ["N", 0.6667, 0.3333, 0.0701], ["N", 0.8333, 0.6667, 0.0701], ["N", 0.8333, 0.1667, 0.0701], ["Ga", 0.0, 0.5, 0.1125], ["Ga", 0.1667, 0.8333, 0.1125], ["Ga", 0.0, 0.0, 0.1125], ["Ga", 0.1667, 0.3333, 0.1125], ["Ga", 0.3333, 0.6667, 0.1125], ["Ga", 0.3333, 0.1667, 0.1125], ["Ga", 0.5, 0.5, 0.1125], ["Ga", 0.6667, 0.8333, 0.1125], ["Ga", 0.5, 0.0, 0.1125], ["Ga", 0.6667, 0.3333, 0.1125], ["Ga", 0.8333, 0.6667, 0.1125], ["Ga", 0.8333, 0.1667, 0.1125], ["N", 0.1667, 0.6667, 0.1264], ["N", 0.3333, 1.0, 0.1264], ["N", 0.1667, 0.1667, 0.1264], ["N", 0.3333, 0.5, 0.1264], ["N", 0.5, 0.8333, 0.1264], ["N", 0.5, 0.3333, 0.1264], ["N", 0.6667, 0.6667, 0.1264], ["N", 0.8333, 1.0, 0.1264], ["N", 0.6667, 0.1667, 0.1264], ["N", 0.8333, 0.5, 0.1264], ["N", 0.0, 0.8333, 0.1264], ["N", 1.0, 0.3333, 0.1264], ["Ga", 0.1667, 0.6667, 0.1688], ["Ga", 0.3333, 1.0, 0.1688], ["Ga", 0.1667, 0.1667, 0.1688], ["Ga", 0.3333, 0.5, 0.1688], ["Ga", 0.5, 0.8333, 0.1688], ["Ga", 0.5, 0.3333, 0.1688], ["Ga", 0.6667, 0.6667, 0.1688], ["Ga", 0.8333, 1.0, 0.1688], ["Ga", 0.6667, 0.1667, 0.1688], ["Ga", 0.8333, 0.5, 0.1688], ["Ga", 0.0, 0.8333, 0.1688], ["Ga", 1.0, 0.3333, 0.1688], ["N", 0.0, 0.5, 0.1827], ["N", 0.1667, 0.8333, 0.1827], ["N", 0.0, 0.0, 0.1827], ["N", 0.1667, 0.3333, 0.1827], ["N", 0.3333, 0.6667, 0.1827], ["N", 0.3333, 0.1667, 0.1827], ["N", 0.5, 0.5, 0.1827], ["N", 0.6667, 0.8333, 0.1827], ["N", 0.5, 0.0, 0.1827], ["N", 0.6667, 0.3333, 0.1827], ["N", 0.8333, 0.6667, 0.1827], ["N", 0.8333, 0.1667, 0.1827], ["Ga", 0.0, 0.5, 0.2251], ["Ga", 0.1667, 0.8333, 0.2251], ["Ga", 0.0, 0.0, 0.2251], ["Ga", 0.1667, 0.3333, 0.2251], ["Ga", 0.3333, 0.6667, 0.2251], ["Ga", 0.3333, 0.1667, 0.2251], ["Ga", 0.5, 0.5, 0.2251], ["Ga", 0.6667, 0.8333, 0.2251], ["Ga", 0.5, 0.0, 0.2251], ["Ga", 0.6667, 0.3333, 0.2251], ["Ga", 0.8333, 0.6667, 0.2251], ["Ga", 0.8333, 0.1667, 0.2251], ["N", 0.1667, 0.6667, 0.239], ["N", 0.3333, 1.0, 0.239], ["N", 0.1667, 0.1667, 0.239], ["N", 0.3333, 0.5, 0.239], ["N", 0.5, 0.8333, 0.239], ["N", 0.5, 0.3333, 0.239], ["N", 0.6667, 0.6667, 0.239], ["N", 0.8333, 1.0, 0.239], ["N", 0.6667, 0.1667, 0.239], ["N", 0.8333, 0.5, 0.239], ["N", 0.0, 0.8333, 0.239], ["N", 1.0, 0.3333, 0.239], ["H", 0.3333, 1.0, 0.2611], ["H", 0.1667, 0.1667, 0.2611], ["H", 0.3333, 0.5, 0.2611], ["H", 0.5, 0.8333, 0.2611], ["H", 0.6667, 0.6667, 0.2611], ["H", 0.6667, 0.1667, 0.2611], ["H", 0.8333, 0.5, 0.2611], ["H", 0.0, 0.8333, 0.2611], ["H", 1.0, 0.3333, 0.2611], ["Ta", 0.7727, 0.7357, 0.7842], ["O", 0.5462, 0.5263, 0.6453], ["O", 0.7446, 0.3182, 0.8004], ["O", 0.2555, 0.6906, 0.7428], ["O", 0.463, 0.077, 0.7945], ["Ta", 0.383, 0.0338, 0.6724], ["O", 0.8144, 0.3066, 0.9144], ["O", 0.0271, 0.4979, 0.961], ["O", 0.4855, 0.601, 0.8539], ["Ta", 0.6166, 0.2239, 0.7687], ["O", 0.6483, 0.3334, 0.9592], ["O", 0.1242, 0.1711, 0.7473], ["O", 0.8338, 0.0834, 0.7325], ["O", 0.8763, 0.2943, 0.6938], ["Ta", 0.695, 0.1316, 0.7142], ["O", 0.9237, 0.8292, 0.9028], ["O", 0.6672, 0.3572, 0.6477], ["O", 0.8999, 0.5125, 0.8516], ["O", 0.8724, 0.9171, 0.8137], ["O", 0.3681, 0.4225, 0.803], ["O", 0.8952, 0.8869, 0.7591], ["O", 0.3622, 0.1499, 0.6462], ["O", 0.6326, 0.8186, 0.6474], ["Ta", 0.2841, 0.5419, 0.7272], ["O", 0.7627, 0.6529, 0.862], ["O", 0.3206, 0.7916, 0.9147], ["O", 0.8178, 0.2012, 0.9615], ["O", 0.8411, 0.6369, 0.8057], ["Ta", 0.2772, 0.9869, 0.7856], ["Ta", 0.0261, 0.8501, 0.6703], ["Ta", 0.9634, 0.0271, 0.7295], ["Ta", 0.9962, 0.825, 0.9406], ["O", 0.5205, 0.0098, 0.9596], ["Ta", 0.6553, 0.1815, 0.9345], ["O", 0.3505, 0.6648, 0.8048], ["Ta", 0.5268, 0.3949, 0.9345], ["O", 0.639, 0.0136, 0.9121], ["O", 0.2068, 0.9639, 0.694], ["Al", 0.2327, 0.8235, 0.7189], ["O", 0.0734, 0.5107, 0.8174], ["Al", 0.0747, 0.9496, 0.8814], ["O", 0.8164, 0.5133, 0.6957], ["Al", 0.4524, 0.5953, 0.8167], ["O", 0.1815, 0.9889, 0.9117], ["O", 0.7514, 0.3051, 0.74], ["Al", 0.3229, 0.1368, 0.9246], ["O", 0.997, 0.49, 0.6499], ["Ta", 0.1862, 0.6247, 0.7868], ["O", 0.5121, 0.3052, 0.7582], ["Ta", 0.9871, 0.3062, 0.9337], ["Ta", 0.923, 0.656, 0.8752], ["O", 0.0435, 0.1422, 0.6932], ["O", 0.6133, 0.7109, 0.8014], ["O", 0.0114, 0.973, 0.6464], ["O", 0.0671, 0.8141, 0.8592], ["Ta", 0.8956, 0.4972, 0.808], ["Ta", 0.9581, 0.0844, 0.8317], ["O", 0.1966, 0.803, 0.7994], ["Ta", 0.6211, 0.6771, 0.8817], ["O", 0.6351, 0.5394, 0.9089], ["O", 0.5426, 0.1503, 0.6945], ["Al", 0.7852, 0.0428, 0.8887], ["Ta", 0.6673, 0.4991, 0.6686], ["O", 0.8784, 0.1616, 0.6455], ["O", 0.8516, 0.678, 0.6511], ["O", 0.557, 0.4465, 0.7015], ["O", 0.0148, 0.976, 0.9611], ["O", 0.5122, 0.7038, 0.9119], ["O", 0.3303, 0.6909, 0.9609], ["O", 0.2573, 0.9425, 0.7474], ["O", 0.3448, 0.6806, 0.6474], ["O", 0.8354, 0.1157, 0.8534], ["O", 0.3611, 0.3073, 0.9139], ["O", 0.7261, 0.8696, 0.8786], ["O", 0.1733, 0.8467, 0.6466], ["O", 0.5795, 0.0558, 0.7475], ["O", 0.987, 0.561, 0.7724], ["O", 0.0618, 0.2352, 0.805], ["O", 0.6762, 0.6029, 0.7553], ["O", 0.1717, 0.3434, 0.6465], ["O", 0.8456, 0.6865, 0.9605], ["Ta", 0.4981, 0.8322, 0.9353], ["O", 0.4968, 0.4929, 0.9627], ["O", 0.0811, 0.6931, 0.7007], ["Ta", 0.49, 0.8031, 0.672], ["O", 0.0119, 0.6598, 0.9132], ["O", 0.6422, 0.9715, 0.6922], ["O", 0.3567, 0.1811, 0.9608], ["O", 0.506, 0.19, 0.9157], ["Al", 0.5382, 0.4545, 0.7386], ["Ta", 0.0201, 0.2639, 0.6713], ["O", 0.2278, 0.1256, 0.7937], ["O", 0.4793, 0.9672, 0.6466], ["O", 0.1805, 0.4554, 0.766], ["Ta", 0.2188, 0.2951, 0.7804], ["O", 0.0737, 0.0746, 0.8595], ["O", 0.1246, 0.478, 0.9136], ["O", 0.1056, 0.2941, 0.9608], ["O", 0.3679, 0.4369, 0.7422], ["O", 0.368, 0.8633, 0.6942], ["O", 0.9349, 0.1496, 0.9105], ["Ta", 0.1625, 0.6437, 0.933], ["O", 0.1349, 0.4532, 0.7007], ["Ta", 0.9717, 0.5033, 0.6891], ["O", 0.9383, 0.8761, 0.7031], ["O", 0.4364, 0.6619, 0.7036], ["O", 0.6257, 0.8313, 0.9618], ["O", 0.1399, 0.7956, 0.9599]]}, "definitions": "The barrier for holes is the channel's valence edge less the insulator's, and that for electrons is the insulator's conduction edge less the channel's. By our own rule, the glass's valence edge passes over one filled level for every 20 anions, which in oxides usually puts it 0.2 to 0.7 eV under the highest, and with nitrogen can put it further. Its conduction edge passes over up to as many empty levels that are spread over fewer than ten atoms.", "run_times": ["r²SCAN and HSE06 on the channel's crystal (4 atoms): 11 s on 16 vCPUs (Intel Xeon).", "melt, quench and vibrations of the glass with PET-MAD, 6 runs (99 atoms): 953 to 1,958 s each on 4 vCPUs (AMD EPYC, Intel Xeon).", "r²SCAN relaxation of the glass in the DFT code, 6 runs (99 atoms): 158 to 726 s each on 16 vCPUs (AMD EPYC, Intel Xeon).", "levels of the glass in the DFT code, once with HSE06 and twice with dielectric-dependent PBE0, 6 runs (99 atoms): 234 to 569 s each on 16 vCPUs (AMD EPYC, Intel Xeon).", "melt and quench of the insulator on the channel with PET-MAD, 10 runs (276 atoms): 786 to 1,483 s each on 16 vCPUs (AMD EPYC, Intel Xeon).", "r²SCAN relaxation of the stack in the DFT code, 10 runs (366 atoms): 371 to 963 s each on 16 vCPUs (AMD EPYC, Intel Xeon)."]}